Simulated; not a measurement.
{"formula": "ZnSnF6", "space_group": "R-3", "property": "point defect", "of": {"defect": "interstitial Zn"}, "method": {"name": "r²SCAN supercell at one k-point, searched from several starting structures in PBEsol, relaxed in VASP, given its energies by single points in our DFT code, corrected for its size, and set against HSE06's band edges", "program": "VASP 6.6.1 for the supercells' structures, with our DFT code for their energies, our DFT code for the band edges and the permittivity, and pydefect 0.10.1 for the correction", "known_error": "This sort of defect wasn't checked systematically, but donors' levels deeper than 0.1 eV were 0.4 eV from measured ones on average, and anion vacancies' 0.6 eV; formation energies were 0.5 eV off for Schottky and Frenkel pairs, nearly all in halides, and a like calculation of neutral oxygen vacancies was 0.8 eV off. All those tests but the oxygen vacancies' had VASP's energies for the supercells, and not our DFT code's. The cells weren't relaxed again in our DFT code, which would usually change the energies only slightly. A capture's relaxation and emission peak are more sensitive to that."}, "notes": ["Charges from +2 to 0 were calculated, in a supercell of 64 atoms whose images lie 10.3 Å apart. There, at one mean-value k-point, away from Γ, VASP relaxed seven defect structures with PBEsol, and then, with r²SCAN, the best at each charge that the defect held. A relaxation stops, often at its first step in the second functional, once it is predicted to gain under 4 meV more in the first or 8 meV in the second, and that gain is counted. One that runs out of steps may have up to 50 meV left. The size correction (after Kumagai and Oba) uses a static permittivity of 5.7 to 6.4 by axis.", "The remaining notes are on the crystal's structure and ground state.", "The gap of a halide in r²SCAN is typically 25 to 35% too narrow, by our tests."], "caution": "Some of these results are doubtful; see the notes after them.", "structure": {"cell": {"a": 5.137, "c": 13.936}, "sites": [["Zn", "3a", 0, 0, 0], ["Sn", "3b", 0, 0, 0.5], ["F", "18f", 0.0037, 0.373, 0.2488]], "relaxed_in": "r²SCAN", "starting_structure": "a calculated one from the Materials Project"}, "values": {"host_band_gap_eV": 6.36, "stable_charges": [2, 0], "further_charges_may_be_stable": true, "transition_levels": [{"charges": "+2/0", "above_valence_band_eV": 4.88, "below_conduction_band_eV": 1.48}], "formation_energy_with_fermi_level_at_valence_band_top_eV": {"+2": -7.43, "+1": -2.43, "0": 2.33}, "formation_energy_with_fermi_level_in_mid_gap_eV": -1.07, "growth_for_these_energies": {"favours_the_defect": "most", "chemical_potentials_from_elements_at_0_K_eV": {"Zn": -1.32}, "in_equilibrium_with": ["solid ZnF₂ from the Materials Project", "solid Sn₃F₈ from the Materials Project"]}, "opposite_growth": {"chemical_potentials_from_elements_at_0_K_eV": {"Zn": -6.22}, "in_equilibrium_with": ["F₂ gas at 1000 K and 1 bar", "solid SnF₄ from the Materials Project"], "adds_to_formation_energy_eV": 4.9}, "capture_of_a_carrier": {"charge_before": 0, "captures": "hole", "zero_phonon_line_eV": 4.76, "relaxation_energy_eV": 1.47, "mean_phonon_energy_meV": 45, "huang_rhys_factor": 32.8, "classical_barrier_to_nonradiative_capture_eV": 1.83, "emission_peak_if_radiative_eV": 3.28, "emission_width_at_300_K_eV": 0.72}}, "ground_state": {"method": "r²SCAN", "program": "our DFT code", "energy_above_hull_meV_per_atom": 0, "magnetic_order": "none"}, "notes_on_the_results": {"notes": ["Aligned by the mean electrostatic potential, HSE06's valence-band top lies 1.34 eV below r²SCAN's, and its conduction-band bottom 0.41 eV above r²SCAN's, whose gap is 4.61 eV with the supercell's settings. These values leave out spin–orbit coupling, which hardly changes the ground state's gap. Unless it is said below, a deep level stays put while those edges move, so its depth changes by that edge's shift.", "The formation energies and levels are from single points in our DFT code with r²SCAN, at the same k-point, on the structures that VASP relaxed: the perfect cell's and the defect's at charges of +2, +1 and 0. The elements' energies are our DFT code's too, as the chemical potentials are. The structures, the spins, the orbitals that decide which states count and the relaxation that follows a capture are VASP's. So are r²SCAN's own gap and band edges above, and the energy by which the perfect crystal traps a carrier, which therefore compares only roughly with the energies here.", "The level (+2/0) takes more than one electron at once (negative U), and there the charge +1 lies 0.12 eV higher.", "At a charge of +2, it has 6 F at 1.97 to 2.16 Å. At a charge of 0, it has 6 F at 1.99 to 2.07 Å.", "From its element at 0 K, whatever else that would form, it costs 1.32 eV less.", "At a charge of 0 the defect can capture a hole from the valence-band top, which frees 4.76 eV. The atoms then move, by 4.3 amu^½ Å in mass-weighted distance, and give 1.47 eV to phonons, so the emission peaks at 3.28 eV. Of that relaxation, 0.38 eV is the correction for the cell's size, mostly for the ions' polarisation beyond it. The motion and its forces are only those within the cell. By the forces that set off that motion, the phonons' mean energy is 45 meV, and so the Huang–Rhys factor is 33. That makes the band 0.61 eV wide at half its height in the cold, and 0.72 eV at 300 K. The two states' parabolas cross 1.8 eV up, which is the classical barrier to capture without light. Any error in HSE06's gap passes into these energies. This capture is at the level (+1/0), 4.76 eV above the valence-band top and 1.60 eV below the conduction-band bottom. That isn't among the levels above, since the state at a charge of +1 misses being stable by 0.12 eV where it comes nearest. In that state, with one unpaired electron and 46% of the atoms' spin on one Sn, it has 6 F at 2.01 to 2.07 Å. Stiff modes rule the phonons' mean energy, so the Huang–Rhys factor is a lower bound. The hole is taken from its band's edge, though by this method it first traps itself in this crystal, by 1.14 eV, which would lower the zero-phonon line by as much. In our tests in GaN, this method's emission peaks were 0.15 to 0.9 eV too low.", "No run was made at a negative charge, since the search stops where PBEsol shows no level of the defect's own for more electrons, so such a state isn't ruled out.", "F₂ is taken as no richer than at 1000 K and 1 bar, and all else is at 0 K. With the Fermi level less than 3.71 eV above the valence-band top its energy is below zero, so it would form until it had pushed the Fermi level back.", "The size correction reaches 1.6 eV, so the energy at a charge of +2 is less sure. Each charge's spin was chosen at a k-point that splits degenerate levels, and in PBEsol unless another came close there, so a higher one may be the true one. Only its likeliest places were calculated, so a lower one may have been missed. Only the nearest neighbours are listed, so longer bonds may be left out. HSE06 often makes so wide a gap too narrow, by a few tenths of an eV or, in the widest, by over 2 eV, so levels may lie further from one edge or both than is given, and one just inside the true gap may be missed. The edges' error also passes into the formation energies of charged states, and of those with a shallow or localised carrier."]}, "run_times": {"this_property": ["Our DFT code, r²SCAN single point, 5 runs: from 6 s (8 atoms, 98 k-points) to 88 s (65 atoms, 1 k-point, spin-polarised, charged cell) on 4 vCPUs, summing to 3.5 min.", "Our DFT code, HSE06 single point (8 atoms, 4×4×4 k-mesh): 11 s on 16 vCPUs (AMD EPYC).", "Our DFT code, r²SCAN single point with band energies (8 atoms, 6×6×6 k-mesh, bands at 4 k-points): 7 s on 4 vCPUs (AMD EPYC).", "Our DFT code, r²SCAN DFPT Γ-point phonons, permittivity and Born charges with their ground state (8 atoms, 98 k-points, further k-points of its own for the field's response): 11 s on 16 vCPUs (AMD EPYC).", "pydefect, finite-size charge corrections, 9 runs: 2 s each on 4 vCPUs (Intel Xeon), summing to 18 s.", "Its runs, timed or not, include those on the perfect crystal, and any on an element, but not those behind its hull of competing phases."]}}